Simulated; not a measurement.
{"formula": "Cs4HfS4", "space_group": "I-42m", "property": "band gap", "method": {"name": "HSE06, without phonons or spin–orbit coupling, but for the values that name the coupling", "program": "dft", "known_error": "In our tests on crystals other than halides to which it gave 4 to 6 eV, HSE06 missed 14 measured band gaps by 0.4 eV on average, nearly always too narrow, and 28 edges of absorption by as much, either way."}, "notes": ["The change that spin–orbit coupling makes to the gap is from HSE06 made self-consistent with it.", "Coordinates of k are in the reciprocal axes of the conventional cell."], "structure": {"cell": {"a": 7.013, "c": 13.825}, "sites": [["Cs", "8i", 0.1923, 0.1923, 0.3545], ["Hf", "2a", 0, 0, 0], ["S", "8i", 0.1953, 0.1953, 0.1014]], "relaxed_in": "r²SCAN+rVV10", "starting_structure": "a calculated one from the Alexandria database"}, "values": {"band_gap_eV": 4.04, "gap_type": "direct", "valence_top_at": "zone-boundary point k = (0, 0, 1)", "conduction_bottom_at": "zone-boundary point k = (0, 0, 1)", "least_direct_gap_eV": 4.04, "band_gap_with_spin_orbit_eV": 4.03, "least_direct_gap_with_spin_orbit_eV": 4.03}, "ground_state": {"method": "r²SCAN+rVV10", "program": "dft", "energy_above_hull_meV_per_atom": 48, "band_gap_eV": 3.36, "band_gap_with_spin_orbit_eV": 3.34, "magnetic_order": "none"}, "notes_on_the_results": {"notes": ["The remaining notes are on the crystal's structure and ground state.", "The crystal lies 48 meV per atom above another structure of this formula, one built by analogy with a form of Cs₄HfO₄, in space group P2_1/c."]}, "run_times": {"this_property": ["HSE06 single point with band energies (9 atoms, 16 k-points, bands at 2 k-points): 16 s on 16 vCPUs (AMD EPYC).", "HSE06 single point (9 atoms, 16 k-points): 10 s on 16 vCPUs (AMD EPYC).", "HSE06+SOC single point (9 atoms, 16 k-points): 47 s on 16 vCPUs (AMD EPYC).", "Together these used 19 vCPU-minutes."]}}